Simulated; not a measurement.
{"formula": "Ba6Sb3O", "space_group": "Cmc2_1", "property": "band gap", "method": {"name": "HSE06, without phonons or spin–orbit coupling", "program": "dft", "known_error": "In our tests HSE06 left no gap in two magnets that are measured to have one of about 1 eV or more."}, "notes": ["The calculation keeps the crystal's symmetry, so it could miss a gap that needs orbitals or charges to order, or atoms to pair.", "The remaining notes are on the crystal's structure and ground state.", "r²SCAN+rVV10 can give a metal moments that are too large, or that the real one lacks, and can choose the wrong order."], "caution": "The crystal's structure or ground state is in some doubt; see the notes after the results.", "structure": {"cell": {"a": 13.337, "b": 16.524, "c": 7.938}, "sites": [["Ba", "4a", 0, 0.0457, 0], ["Ba", "4a", 0, 0.2121, 0.4451], ["Ba", "8b", 0.1464, 0.2573, 0.9882], ["Ba", "8b", 0.1529, 0.4841, 0.4431], ["Sb", "4a", 0, 0.3772, 0.7219], ["Sb", "8b", 0.1792, 0.1049, 0.6746], ["O", "4a", 0, 0.1843, 0.1249]], "relaxed_in": "r²SCAN+rVV10", "starting_structure": "a calculated one from the Alexandria database"}, "values": {"band_gap_eV": 0.0}, "ground_state": {"method": "r²SCAN+rVV10", "program": "dft", "energy_above_hull_meV_per_atom": 118, "band_gap_eV": 0.0, "band_gap_with_spin_orbit_eV": 0.0, "magnetic_order": "ferromagnetic", "kind_of_order_is_decided_in_this_method": false}, "notes_on_the_results": {"notes": ["The valence and conduction bands overlap, by at least 0.36 eV.", "Neither spin has a gap at the Fermi level in HSE06.", "The remaining notes are on the crystal's structure and ground state.", "The magnetic order is undecided, since a rougher run with opposed spins, which are slight within the atomic spheres, ended near or below parallel spins and wasn't followed up."]}, "run_times": {"this_property": ["HSE06 single point with band energies (20 atoms, 12 k-points, bands at 6 k-points, spin-polarised): 1.7 min on 32 vCPUs (AMD EPYC)."]}}